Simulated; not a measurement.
{"fragment": "Mo(C6H6)", "formula": "MoC6H6", "covered_by": "O*, 12 in the cell, or 10.7 a nm²", "abbreviations": {"C6H6": "benzene, C6H6"}, "face": "Mo(110)", "about": "Part of a network of reactions for the thermal atomic layer deposition of Mo on itself. The slab was cut from the crystal at rev-vdW-DF2's lattice (a = 3.149 Å), and is 6.7 Å thick, with its lowest 50% of atoms held. In rev-vdW-DF2's tests of this slab with Cl, CO and an adatom, a finer k-mesh than the energies' moved an energy of adsorption by up to 0.03 eV (1.5%), a wider cell (where the site was the same) by 0.02 eV (0.8%), and more held layers by 0.02 eV (0.9%), where the percentages are of those energies' mean size. ", "method": "Plane-wave PAW DFT in our DFT code. rev-vdW-DF2 made the structures and vibrations, from starts that learned potentials proposed, and r²SCAN+rVV10, optB88-vdW and RPBE are single points on those structures. optB88-vdW is close kin to rev-vdW-DF2, so their agreement shows little. RPBE has no dispersion, so it binds large fragments too weakly, to the slab and to each other. A star marks what is adsorbed. Energies are electronic, with no zero-point energy unless they say so. PET-MAD ran with D3 dispersion. The slab is Mo64, with its lowest 32 atoms held, in a cell of 1.12 nm² by 25 Å, with a dipole correction. Its k-mesh is 2×2 shifted for structures and 3×3 for energies, which are extrapolated from a Gaussian smearing of 0.2 eV. Each energy had a search for lower electronic states. rev-vdW-DF2's also tested for a magnet, and the other methods have spin only where it found one. In a bond or a structure the slab's atoms are marked (s) and the layer's (l), and z is from the slab's highest atom under the layer alone. Atoms count as bonded within 1.22 times the sum of their covalent radii plus 0.1 Å, and hollows of different stacking aren't told apart. Wavenumbers are with the slab held still, so by the reduced mass the stretch of a bond to one of its atoms is too low, by up to about half where that atom is much the lighter. The layer is held still too, so the stretch of a heavy atom's bond to one of its light atoms can be several times too low. The layer's copies are spectators, and whatever the equation names is added to them. Every structure has that same count, which stay whole on the slab but are arranged anew, and its energy is taken against the layer alone, as its own search arranged it, which needn't be the lowest way. What is added can squeeze the spectators into the rest of a small cell, which can cost more than on a wide face at this coverage. Only a metal atom that is added, bare or in a complex, may bond to spectators, and not if one of its ligands is their like. Any other bond to one counts as another species, and so as another step. Whether such a layer would form, or last at a process's temperature, isn't tested here.", "the_layer_alone_in_rev-vdW-DF2": {"copies_by_their_bonds": {"O to 3 Mo": 11, "O to 4 Mo": 1}}, "known_errors": ["Against 9 binding energies of H, O and small molecules on Ru, Rh and Ir, derived from measurements, the mean absolute error was 0.33 eV (29% of the mean size) in rev-vdW-DF2, 0.49 (43%) in r²SCAN+rVV10, 0.33 (29%) in optB88-vdW and 0.29 (25%) in RPBE. In rev-vdW-DF2, all of them were too strong. RPBE's error is mostly that of NH₃ and two alkanes, which it binds too weakly or not at all. In rev-vdW-DF2, 7 differences between them of over 0.2 eV (0.61 on average) were 25% off, and 100% had the right sign. So rev-vdW-DF2 missed our pass mark (0.2 eV and 25%, with differences under 50% off and 85% right in sign). Trends between faces are barely tested. No measured case had a halogen, a precursor or a large ligand, or was on Mo or a compound.", "In all 26 whole reactions that were checked against tabulated enthalpies (of metal halides, carbonyls and RuO₄), all four methods put the way from the gaseous precursor to the film too far uphill, by a mean 1.6 to 1.9 eV a molecule (47% to 57% of the mean size). Their spread doesn't show this error, and how it's shared among the steps is unknown.", "That check is of clean faces. Among spectators only two values were checked, water's binding among O on Ru and CO's barrier to burning among O on Rh (with 0.44 of a layer, against the measured 0.5), and the mean absolute error was 0.18 eV (20% of the mean size) in rev-vdW-DF2, 0.33 (37%) in r²SCAN+rVV10, 0.18 (21%) in optB88-vdW and 0.27 (30%) in RPBE. These are too few for a pass.", "A lower arrangement may exist. A fragment that is no step's reactant has seldom had such a start.", "Of 161 random states and tops on covered faces, a search twice as long from another seed found one lower by over 0.1 eV for 29 (18%), by 1.12 eV at most, and only a higher one for 25. It found one for 1 of the 2 that had none.", "In 14 random cases with no spin in the narrower cells, VASP's r²SCAN+rVV10 gave the saddles' heights over their two ends within 0.008 eV of this program's on average (1.0% of their mean size), and 0.04 eV at worst."], "search": "The learned potential PET-MAD relaxed 56 starts, and then 48 changes to the lowest. One more had DFT's state on the clean face, held while the spectators settled. Some were set aside, as it broke up (1 start). Another learned potential relaxed the lowest again. DFT relaxed 5 of the proposed structures.", "reaction": "Mo(solid) + 6 CH4(g) → Mo(C6H6)* + 9 H2(g)", "its_energy_eV": {"covered": {"rev-vdW-DF2": 5.61, "r²SCAN+rVV10": 6.37, "optB88-vdW": 5.49, "RPBE": 7.45, "range": "1.96 eV, 31% of their mean size (0.88 eV without RPBE)", "signs": "agree"}, "clean": {"rev-vdW-DF2": 4.95, "r²SCAN+rVV10": 5.63, "optB88-vdW": 5.02, "RPBE": 7.16}}, "rise_from_the_clean_face_eV": {"rev-vdW-DF2": 0.66, "r²SCAN+rVV10": 0.74, "optB88-vdW": 0.47, "RPBE": 0.28, "range": "0.46 eV, 86% of their mean size (0.27 eV without RPBE)", "signs": "agree"}, "in_rev-vdW-DF2": {"bonded": "Mo to 4 Mo; Mo to a spectator's O", "bonded_on_the_clean_face": "Mo to 4 Mo; C to 1 Mo (×3); C to 3 Mo; C to 2 Mo (×2)", "bonds_to_the_slab_Å": {"Mo1–Mo(s)": [2.55, 2.61, 2.85, 2.94]}, "own_bonds_Å": {"Mo1–C2": 2.39, "Mo1–C4": 2.32, "C2–C4": 1.42, "Mo1–C6": 2.35, "C4–C6": 1.43, "Mo1–C8": 2.36, "C6–C8": 1.41, "Mo1–C10": 2.34, "C8–C10": 1.42, "Mo1–C12": 2.39, "C2–C12": 1.41, "C10–C12": 1.42}, "bader_charge_e": 0.7, "bader_charges_e": {"Mo1": 0.78, "C2": -0.1, "C4": -0.12, "C6": -0.1, "C8": -0.09, "C10": -0.11, "C12": -0.1}, "work_function_eV": {"the_layer_alone": 5.94, "with_it": 4.59}, "wavenumbers_cm-1": "56 62 89 119 153 183 276 313 317 384 405 585 586 619 761 845 859 907 924 951 960 990 996 1004 1124 1130 1139 1314 1350 1420 1426 1461 1486 3095 3100 3107 3112 3116 3125", "to_the_nearest_spectators_Å": ["Mo1–O(l) 2.08", "H13–O(l) 2.66", "H13–O(l) 2.97"], "structure_Å": "Mo1 0.00 0.00 1.84; C2 -1.72 -1.03 3.14; H3 -2.68 -1.41 2.80; C4 -1.60 0.35 3.49; H5 -2.46 1.01 3.39; C6 -0.36 0.83 4.01; H7 -0.26 1.88 4.28; C8 0.75 -0.03 4.08; H9 1.72 0.37 4.39; C10 0.66 -1.37 3.62; H11 1.55 -2.01 3.61; C12 -0.59 -1.88 3.19; H13 -0.69 -2.93 2.89; Mo(s) -1.02 -1.15 -0.19; Mo(s) -1.89 1.40 0.07; Mo(s) 1.70 -1.09 -0.16; Mo(s) 0.74 1.50 -0.16; O(l) 1.91 0.49 1.18; O(l) -1.73 -4.54 1.06; O(l) 1.03 -4.55 1.09"}, "notes": ["Mo(C6H6)* is bound differently on the clean face (Mo to 4 Mo; C to 1 Mo (×3); C to 3 Mo; C to 2 Mo (×2)), so the two faces' values are of unlike states."], "doubts": ["Some of these results are doubtful; see the notes after them."], "notes_on_the_results": {"doubts": ["Mo(C6H6)* on the clean face has a ring that lies on the slab, and holds its Mo by only one carbon, so it's well on the way to splitting."]}, "run_times": ["a search for a fragment's layers with the learned potential PET-MAD (89 atoms): 1,288 s on 16 vCPUs (AMD EPYC).", "anneals by molecular dynamics, and relaxations with a learned potential, and not DFT (76 atoms): 125 s on one shared H100.", "relaxations with a learned potential, and not DFT, 2 runs (76 to 89 atoms): 2 s each on one shared H100.", "rev-vdW-DF2 relaxation of a slab in our DFT code, 10 runs (76 to 89 atoms): 40 to 2,136 s each on 16 vCPUs (AMD EPYC, Intel Xeon).", "rev-vdW-DF2 single point on a slab in our DFT code, with a search for lower electronic states, 4 runs (76 to 89 atoms): 20 to 1,258 s each on 16 vCPUs (AMD EPYC, Intel Xeon).", "a search for a fragment's poses with the learned potential PET-MAD (77 atoms): 190 s on 16 vCPUs (AMD EPYC).", "a search for a fragment's poses among spectators with the learned potential PET-MAD (89 atoms): 328 s on 16 vCPUs (AMD EPYC).", "a search for spectators' places around a held fragment with the learned potential PET-MAD (89 atoms): 189 s on 16 vCPUs (Intel Xeon).", "r²SCAN+rVV10 single point on a slab in our DFT code, with a search for lower electronic states, 2 runs (76 to 89 atoms): 150 to 193 s each on 16 vCPUs (AMD EPYC).", "optB88-vdW single point on a slab in our DFT code, with a search for lower electronic states, 2 runs (76 to 89 atoms): 68 to 219 s each on 16 vCPUs (AMD EPYC, Intel Xeon).", "RPBE single point on a slab in our DFT code, with a search for lower electronic states, 2 runs (76 to 89 atoms): 35 to 73 s each on 16 vCPUs (AMD EPYC).", "rev-vdW-DF2 force constants of an adsorbate by finite differences in our DFT code, 3 runs (89 atoms): 370 to 842 s each on 16 vCPUs (AMD EPYC, Intel Xeon)."]}